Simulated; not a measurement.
{"formula": "Y2Ir3Cu", "space_group": "R-3m", "property": "electric field gradients and quadrupole couplings", "method": {"name": "r²SCAN", "program": "dft", "known_error": "These runs use's own PAW data, which differ from the ground state's."}, "notes": ["The gradients are for atoms at rest. Vzz is the tensor's principal value of largest size. A coupling is the size of eQVzz/h, for the isotope's tabulated quadrupole moment Q (Stone, IAEA, INDC(NDS)-0833, 2021).", "Spin–orbit coupling is left out, which can move the gradients at and beside Ir. In our tests it moved some heavy elements' by next to nothing, and Bi's in Bi₂Se₃ by over half."], "caution": "Some of these results are doubtful; see the notes after them.", "values": {"sites": {"Y": {"Vzz_1e21_V_per_m2": -0.86, "asymmetry": 0.0}, "Ir": {"Vzz_1e21_V_per_m2": -23.8, "asymmetry": 0.71, "Vzz_axis": "at 44° to its shortest bond (to Cu)", "isotope": "191Ir", "quadrupole_coupling_size_MHz": 470, "highest_NQR_line_MHz": 254}, "Cu": {"Vzz_1e21_V_per_m2": -4.17, "asymmetry": 0.0, "isotope": "63Cu", "quadrupole_coupling_size_MHz": 22.2, "highest_NQR_line_MHz": 11.1}}}, "structure": {"cell": {"a": 5.405, "c": 12.353}, "sites": [["Y", "6c", 0, 0, 0.3741], ["Ir", "9d", 0.5, 0, 0.5], ["Cu", "3a", 0, 0, 0]], "relaxed_in": "r²SCAN", "starting_structure": "a calculated one from the Alexandria database"}, "ground_state": {"method": "r²SCAN", "program": "dft", "energy_above_hull_meV_per_atom": 18, "magnetic_order": "none"}, "notes_on_the_results": {"notes": ["By Löwdin's projections in the DFT code, Ir's d orbitals hold 8.08 electrons, and dxy + dx²−y² − (dxz + dyz)/2 − dz² is +0.22, with z along the axis of Vzz. These counts move charge from anions to cations, so they compare only between sites with like neighbours, and to about 0.03 electron. A positive imbalance makes Vzz more positive, but uneven p orbitals, which aren't counted, often outweigh it.", "The gradient at Ir is less sure than the known error says.", "At Y and Cu, a coarser mesh of k-points may change the gradient by up to a quarter, or by 0.04 × 10²¹ V/m² where it is small."]}, "run_times": {"this_property": ["r²SCAN single point with electric field gradients (6 atoms, 16×16×16 k-mesh): 52 s on 4 vCPUs (Intel Xeon).", "r²SCAN single point with electric field gradients on a coarser k-mesh as a check (6 atoms, 13×13×13 k-mesh): 67 s on 4 vCPUs (Intel Xeon).", "r²SCAN single point (6 atoms, 1,024 k-points): 17 s on 4 vCPUs (AMD EPYC).", "Together these used 9.1 vCPU-minutes."]}}